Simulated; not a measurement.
{"subject": "A step of wet etching: the Ge–Ge bond of GeH(GeH₃)F–GeH₃, attacked in water by OH⁻, with 3 further water molecules", "context": "The cluster is a free molecule that stands for one site of germanium, with no lattice to hold it. The etchant is met in TMAH, KOH and ammonia baths. Clusters and etchants are crossed systematically, so this needn't be a workable etch, and one step's rate isn't a film's etch rate.", "cluster_smiles": "[F][GeH:1]([GeH3])[GeH3:2]", "etchant_smiles": "[OH-:3]", "numbered_atoms": "1 is the centre, 2 leaves it, and 3 or an atom like it attacks. Protons on N, O, S and halogens are free to move, so the names are of the starting forms.", "total_charge": -1, "method": {"search": "A learned potential (OrbMol-v2), with a correction for the solvent that we fitted to DFT, searched at random for the complexes, intermediates and saddles, with protons passing directly or by way of the other molecules. It kept only paths on which the named etchant breaks the named bond, though a water may bind the centre too, and which leave the cluster's other bonds whole. So an attack by another of the molecules, on another bond or on a capping group may be faster. Most of that search ran on a quicker network that we taught to copy the potential, which then refined the lowest. All structures are closed shells, so no path by way of radicals, or of the solid's own electrons and holes, was searched.", "structures_and_vibrations": "B3LYP-D4 in PySCF, in a C-PCM continuum of water with SMD's radii (but at least 2 Å for metals), then converged the lowest candidates, followed each saddle downhill to both its ends by relaxations in short steps, and gave the vibrations, by differences of its forces. Its basis is def2-SVP on H to F, and def2-TZVP on heavier atoms without the main groups' f functions, with diffuse functions on N, chalcogens and halogens. Every structure, vibration and energy here is from DFT or beyond. ", "energies": "Final energies are single points by PySCF, in the def2-TZVPD basis with density fitting, in SMD's continuum of water at 25 °C, with SMD18's radii for Br and I and at least 2 Å for each metal. Elements past Kr have def2's scalar-relativistic core potentials, and there is no other relativity, no spin–orbit coupling and no counterpoise correction. The second continuum is C-PCM, with 1.2 times the van der Waals radii (1.32 Å for H, and at least 2.4 Å for metals) and no surface tensions. The values in a vacuum are on the same structures. There most ions with two or more negative charges don't bind their last electrons, which only the basis holds in. CCSD(T) is a composite estimate of its basis limit in a vacuum, with ωB97M-V's solvation energy added: Hartree–Fock in quadruple zeta, MP2's correlation extrapolated from triple and quadruple zeta (both by PySCF), and Psi4's DLPNO-CCSD(T) less its local MP2 in triple zeta, with its normal cut-offs, but for a tight one on pairs and looser ones on triples. The bases are jun-cc-pV(n+d)Z for H, B to F and Al to Cl, cc-pwCVnZ for the d block, and aug-cc-pwCVnZ less its highest diffuse shell for the heavier p block, with core potentials from Cu on. The d block's outer cores and the heavier p block's d shells are correlated, and other cores are frozen. On 14 small reactions of ours, the local approximation was 0.014 eV (0.6% of their mean size) from canonical CCSD(T) on average, and at most 0.04 eV (3%), and bound every complex a little too weakly.", "charges_and_bond_orders": "Charges, Wiberg's bond orders (both in intrinsic atomic orbitals) and frontier levels are ωB97M-V's in SMD. Atoms are numbered by their lines in that point's own structure, and angles are in degrees.", "free_energies": "A free energy adds to each method's energy the zero-point and thermal terms of a rigid rotor and harmonic oscillator, with Grimme's free-rotor entropy for soft modes, at 1 mol/L. Each state is the lowest arrangement that was found for it, with no symmetry number or entropy of conformers, so values are for one bond. Changes of conformer and of hydrogen bonds, the moves of protons away from an intermediate's centre or within the reactants' and products' complexes, and a metal's uptake of water are all taken to be fast.", "barriers_and_rates": "The barrier is the largest rise in free energy along the path, from the separate reactants, their complex, or any intermediate that is reached before that rise's top. B3LYP-D4, with estimated thermal terms, judges which minima off the path are so reached. But where such a minimum seemed deep enough to raise the barrier, and its way in lay within about 30 kJ/mol of that top, ωB97M-V at 25 °C settles it for all methods. Every method's barrier is along the path that is lowest by ωB97M-V, which needn't be its own lowest. Rates are Eyring's, with no tunnelling or recrossing. The continuum is that of pure water at 25 °C at every temperature, which is a rough stand-in for a hot or concentrated bath, and its own entropy is counted in the energy. Bringing molecules together costs a gas's entropy here, so a barrier from the separate reactants probably grows too fast with temperature, by roughly 15 kJ/mol in 100 K, and these rates give no reliable activation energy."}, "known_errors": "These calculations missed their check against measurements, in every method. On 31 measured rates of molecules in water, ωB97M-V's barriers are 13 kJ/mol (17%) off on average, which is over a hundredfold in rate. It orders 49 of 53 clearly different pairs of molecules' rates rightly, but its differences are about as far off as the measured ones are large. Against 19 etch rates of Si, Ge and their compounds, each taken as one site's barrier, it's 27 kJ/mol (30%) off, and orders only 16 of 21 clear pairs rightly, so it doesn't predict selectivities. Its 22 activation energies are 30 kJ/mol (51%) too low on average. No molecule tested an oxidation, fluoride's attack on Si, or any bond of Si or Ge but Si–O, and nothing tested HfO₂, ZrO₂, a low-k film or any III–V compound but AlN. For bonds of Ge, ωB97M-V rightly makes SiGe slower than Si in TMAH, but with a barrier 40 kJ/mol (46%) too high. That of Ge in H₂O₂ is 57 (83%) too high, which wrongly makes it slower than Si there, though it really etches far faster. Water's own path also runs in such a bath, so a barrier above water's doesn't mean that this etchant slows the step. In our own tests, three new searches in place of the one, with an earlier and less thorough way of following them up, moved 102 barriers by 4 kJ/mol (6%) on average, 13 of them by over 10, and by at most 26. Converging and vibrating the structures again in a triple-zeta basis on every atom moved 21 smaller cases' barriers by 1.2 kJ/mol (1.4%) on average, and by at most 4. The forces leave out the grid's response. Adding it, on a finer grid, moved 34 structures' free energies by 0.3 kJ/mol on average (0.4% of a typical barrier), and by at most 3.", "separate_reactants": {"about": "The zero of every level is the cluster alone at 1 mol/L, and the etchant together with its waters at 1 mol/L, each in the continuum.", "cluster": {"centre": "Ge2", "centre's_charge": 0.63, "centre's_neighbours": [{"atoms": "Ge2–Ge4", "group": "GeH₃, which leaves", "length_ang": 2.442, "bond_order": 0.97, "charge": 0.28}, {"atoms": "Ge2–F1", "group": "F", "length_ang": 1.829, "bond_order": 0.57, "charge": -0.62, "hydrogen_bonds_accepted": 0, "angle_from_the_leaving_atom": 104}, {"atoms": "Ge2–Ge3", "group": "GeH₃", "length_ang": 2.442, "bond_order": 0.97, "charge": 0.28, "angle_from_the_leaving_atom": 117}, {"atoms": "Ge2–H5", "group": "H", "length_ang": 1.546, "bond_order": 0.94, "charge": -0.09, "angle_from_the_leaving_atom": 113}], "highest_filled_eV": -9.342, "lowest_empty_eV": 1.012}, "etchant_with_its_waters": {"molecules": "OH⁻ + 3 H₂O", "highest_filled_eV": -9.85}}, "mechanism": "associative: the centre takes a new group, and the bond breaks afterwards", "lowest_path_found": [{"point": "the reactants' complex", "molecules": "Ge₃H₇F + OH⁻ + 3 H₂O", "free_energy_at_25_C_kJ_per_mol": {"ωB97M-V": 22.8, "PBE0-D3(BJ)": 26.2, "r²SCAN-D4": 22.4, "LC-ωPBE-D3(BJ)": 25.5, "ωB97M-V in C-PCM": 21.9}, "energy_without_thermal_terms_by_ωB97M-V_kJ_per_mol": -37.5, "centre": "Ge2", "centre's_charge": 0.61, "centre's_neighbours": [{"atoms": "Ge2–Ge4", "group": "GeH₃, which leaves", "length_ang": 2.433, "bond_order": 0.97, "charge": 0.28}, {"atoms": "Ge2–F1", "group": "F", "length_ang": 1.876, "bond_order": 0.49, "charge": -0.66, "hydrogen_bonds_accepted": 0, "angle_from_the_leaving_atom": 101}, {"atoms": "Ge2–Ge3", "group": "GeH₃", "length_ang": 2.436, "bond_order": 0.97, "charge": 0.27, "angle_from_the_leaving_atom": 120}, {"atoms": "Ge2–H9", "group": "H", "length_ang": 1.537, "bond_order": 0.94, "charge": -0.09, "angle_from_the_leaving_atom": 116}]}, {"point": "held point 1", "what": "No lower saddle was found for this part, in which Ge2–O5 forms. In its place this is the structure relaxed with Ge2–O5 held apart, from which DFT falls to the bonded side when it's let go.", "force_left_on_that_bond_eV_per_ang": 0.04, "free_energy_at_25_C_kJ_per_mol": {"ωB97M-V": 29.7, "PBE0-D3(BJ)": 31.4, "r²SCAN-D4": 28.9, "LC-ωPBE-D3(BJ)": 30.2, "ωB97M-V in C-PCM": 35.4}, "energy_without_thermal_terms_by_ωB97M-V_kJ_per_mol": -25.8, "centre": "Ge2", "centre's_charge": 0.61, "centre's_neighbours": [{"atoms": "Ge2–Ge4", "group": "GeH₃, which leaves", "length_ang": 2.443, "bond_order": 0.97, "charge": 0.27}, {"atoms": "Ge2–F1", "group": "F", "length_ang": 1.837, "bond_order": 0.56, "charge": -0.62, "hydrogen_bonds_accepted": 0, "angle_from_the_leaving_atom": 102}, {"atoms": "Ge2–Ge3", "group": "GeH₃", "length_ang": 2.444, "bond_order": 0.96, "charge": 0.27, "angle_from_the_leaving_atom": 119}, {"atoms": "Ge2–O5", "group": "OH", "length_ang": 3.459, "bond_order": 0, "charge": -0.93, "hydrogen_bonds_accepted": 3, "angle_from_the_leaving_atom": 86}, {"atoms": "Ge2–H9", "group": "H", "length_ang": 1.543, "bond_order": 0.94, "charge": -0.09, "angle_from_the_leaving_atom": 114}], "other_imaginary_modes_counted_as_real_per_cm": ["26i"]}, {"point": "intermediate 1", "what": "an adduct", "molecules": "Ge₃H₈OF⁻ + 3 H₂O", "free_energy_at_25_C_kJ_per_mol": {"ωB97M-V": -3.8, "PBE0-D3(BJ)": 4.0, "r²SCAN-D4": -2.3, "LC-ωPBE-D3(BJ)": 0.8, "ωB97M-V in C-PCM": -15.0}, "energy_without_thermal_terms_by_ωB97M-V_kJ_per_mol": -75.4, "centre": "Ge2", "centre's_charge": 0.59, "centre's_neighbours": [{"atoms": "Ge2–Ge4", "group": "GeH₃, which leaves", "length_ang": 2.434, "bond_order": 0.96, "charge": 0.25}, {"atoms": "Ge2–F1", "group": "F", "length_ang": 2.271, "bond_order": 0.2, "charge": -0.72, "hydrogen_bonds_accepted": 1, "angle_from_the_leaving_atom": 82}, {"atoms": "Ge2–Ge3", "group": "GeH₃", "length_ang": 2.432, "bond_order": 0.96, "charge": 0.27, "angle_from_the_leaving_atom": 117}, {"atoms": "Ge2–O5", "group": "OH", "length_ang": 1.941, "bond_order": 0.56, "charge": -0.89, "hydrogen_bonds_accepted": 1, "angle_from_the_leaving_atom": 100}, {"atoms": "Ge2–H9", "group": "H", "length_ang": 1.537, "bond_order": 0.94, "charge": -0.1, "angle_from_the_leaving_atom": 120}]}, {"point": "held point 2", "what": "No lower saddle was found for this part, in which Ge2–Ge4 breaks. In its place this is the structure relaxed with Ge2–Ge4 held apart, from which DFT falls to the bonded side when it's let go.", "force_left_on_that_bond_eV_per_ang": 0.1, "free_energy_at_25_C_kJ_per_mol": {"ωB97M-V": 59.1, "PBE0-D3(BJ)": 68.6, "r²SCAN-D4": 62.8, "LC-ωPBE-D3(BJ)": 82.5, "ωB97M-V in C-PCM": 53.0}, "energy_without_thermal_terms_by_ωB97M-V_kJ_per_mol": -9.8, "centre": "Ge2", "centre's_charge": 1.08, "centre's_neighbours": [{"atoms": "Ge2–Ge4", "group": "GeH₃, which leaves", "length_ang": 3.997, "bond_order": 0.06, "charge": -0.43}, {"atoms": "Ge2–F1", "group": "F", "length_ang": 1.819, "bond_order": 0.57, "charge": -0.62, "hydrogen_bonds_accepted": 0, "angle_from_the_leaving_atom": 177}, {"atoms": "Ge2–Ge3", "group": "GeH₃", "length_ang": 2.44, "bond_order": 0.94, "charge": 0.27, "angle_from_the_leaving_atom": 72}, {"atoms": "Ge2–O5", "group": "OH", "length_ang": 1.803, "bond_order": 0.77, "charge": -0.85, "hydrogen_bonds_accepted": 1, "angle_from_the_leaving_atom": 80}, {"atoms": "Ge2–H9", "group": "H", "length_ang": 1.536, "bond_order": 0.91, "charge": -0.1, "angle_from_the_leaving_atom": 81}]}, {"point": "intermediate 2", "what": "an intermediate with the bond broken and a new group on the centre", "molecules": "Ge₂H₅OF + GeH₃⁻ + 3 H₂O", "free_energy_at_25_C_kJ_per_mol": {"ωB97M-V": 54.3, "PBE0-D3(BJ)": 61.0, "r²SCAN-D4": 55.9, "LC-ωPBE-D3(BJ)": 75.2, "ωB97M-V in C-PCM": 49.4}, "energy_without_thermal_terms_by_ωB97M-V_kJ_per_mol": -10.4, "centre": "Ge2", "centre's_charge": 1.07, "centre's_neighbours": [{"atoms": "Ge2–Ge4", "group": "GeH₃, which leaves", "length_ang": 4.191, "bond_order": 0, "charge": -0.38}, {"atoms": "Ge2–F1", "group": "F", "length_ang": 1.83, "bond_order": 0.55, "charge": -0.59, "hydrogen_bonds_accepted": 1, "angle_from_the_leaving_atom": 94}, {"atoms": "Ge2–Ge3", "group": "GeH₃", "length_ang": 2.439, "bond_order": 0.94, "charge": 0.28, "angle_from_the_leaving_atom": 70}, {"atoms": "Ge2–O5", "group": "OH", "length_ang": 1.797, "bond_order": 0.8, "charge": -0.85, "hydrogen_bonds_accepted": 1, "angle_from_the_leaving_atom": 50}, {"atoms": "Ge2–H9", "group": "H", "length_ang": 1.534, "bond_order": 0.92, "charge": -0.08, "angle_from_the_leaving_atom": 154}]}, {"point": "saddle 1", "what": "Between the two ends of its descents, H16 moves from O5 to Ge4.", "unstable_mode_per_cm": "1346i", "that_mode_mostly_changes": ["O5–H16", "Ge4–H16"], "free_energy_at_25_C_kJ_per_mol": {"ωB97M-V": 82.2, "PBE0-D3(BJ)": 80.6, "r²SCAN-D4": 67.1, "LC-ωPBE-D3(BJ)": 92.3, "ωB97M-V in C-PCM": 71.6}, "energy_without_thermal_terms_by_ωB97M-V_kJ_per_mol": 28.5, "centre": "Ge2", "centre's_charge": 1.07, "centre's_neighbours": [{"atoms": "Ge2–Ge4", "group": "GeH₄, which leaves", "length_ang": 4.183, "bond_order": 0, "charge": -0.07}, {"atoms": "Ge2–F1", "group": "F", "length_ang": 1.826, "bond_order": 0.55, "charge": -0.62, "hydrogen_bonds_accepted": 0, "angle_from_the_leaving_atom": 97}, {"atoms": "Ge2–Ge3", "group": "GeH₃", "length_ang": 2.438, "bond_order": 0.94, "charge": 0.26, "angle_from_the_leaving_atom": 151}, {"atoms": "Ge2–O5", "group": "O", "length_ang": 1.768, "bond_order": 0.88, "charge": -0.9, "hydrogen_bonds_accepted": 3, "angle_from_the_leaving_atom": 42}, {"atoms": "Ge2–H9", "group": "H", "length_ang": 1.544, "bond_order": 0.9, "charge": -0.11, "angle_from_the_leaving_atom": 72}], "other_changing_bonds": [{"atoms": "Ge4–H16", "length_ang": 1.796, "bond_order": 0.6}, {"atoms": "O5–H16", "length_ang": 1.296, "bond_order": 0.34}]}, {"point": "the products' complex", "molecules": "Ge₂H₆O₂F⁻ + GeH₄ + 2 H₂O", "free_energy_at_25_C_kJ_per_mol": {"ωB97M-V": -14.1, "PBE0-D3(BJ)": 6.5, "r²SCAN-D4": -8.9, "LC-ωPBE-D3(BJ)": -6.4, "ωB97M-V in C-PCM": -14.7}, "energy_without_thermal_terms_by_ωB97M-V_kJ_per_mol": -76.5, "centre": "Ge2", "centre's_charge": 1.07, "centre's_neighbours": [{"atoms": "Ge2–Ge4", "group": "GeH₄, which leaves", "length_ang": 4.51, "bond_order": 0, "charge": 0.39}, {"atoms": "Ge2–F1", "group": "F", "length_ang": 2.086, "bond_order": 0.3, "charge": -0.69, "hydrogen_bonds_accepted": 1}, {"atoms": "Ge2–Ge3", "group": "GeH₃", "length_ang": 2.437, "bond_order": 0.92, "charge": 0.21}, {"atoms": "Ge2–O6", "group": "OH", "length_ang": 1.847, "bond_order": 0.67, "charge": -0.85, "hydrogen_bonds_accepted": 1}, {"atoms": "Ge2–O8", "group": "OH", "length_ang": 1.912, "bond_order": 0.59, "charge": -0.95, "hydrogen_bonds_accepted": 0}, {"atoms": "Ge2–H9", "group": "H", "length_ang": 1.539, "bond_order": 0.89, "charge": -0.13}], "imaginary_modes_counted_as_real_per_cm": ["7i"]}], "barrier": {"at_25_C_kJ_per_mol": {"ωB97M-V": 86.1, "PBE0-D3(BJ)": 80.6, "r²SCAN-D4": 69.3, "LC-ωPBE-D3(BJ)": 92.3, "ωB97M-V in C-PCM": 86.6}, "range_over_the_methods_kJ_per_mol": 23.0, "that_range_as_percent_of_ωB97M-V's_barrier": 27, "by_ωB97M-V_it_runs": "from intermediate 1 to saddle 1", "its_parts_by_ωB97M-V_kJ_per_mol": {"energy_in_a_vacuum": 87.6, "the_continuum": 16.3, "zero_point_energy": -17.0, "thermal_enthalpy": -1.2, "minus_T_times_entropy": 0.4}, "the_same_rise_by_the_structures'_B3LYP-D4_kJ_per_mol": 82.5}, "rates": [{"celsius": 25, "barrier_by_ωB97M-V_kJ_per_mol": 86.1, "log10_of_the_rate_per_second_with_1_mol_per_L_of_etchant": {"ωB97M-V": -2.3, "PBE0-D3(BJ)": -1.3, "r²SCAN-D4": 0.6, "LC-ωPBE-D3(BJ)": -3.4, "ωB97M-V in C-PCM": -2.4}, "log10_of_the_dilute_rate_constant_from_the_separate_reactants_by_ωB97M-V_L_per_mol_s": -1.6}, {"celsius": 80, "barrier_by_ωB97M-V_kJ_per_mol": 92.6, "log10_of_the_rate_per_second_with_1_mol_per_L_of_etchant": {"ωB97M-V": -0.8, "PBE0-D3(BJ)": -0.6, "r²SCAN-D4": 1.4, "LC-ωPBE-D3(BJ)": -2.3, "ωB97M-V in C-PCM": 0.0}}], "net_reaction": {"about": "That bond's reaction with the neutral reagent, between separate molecules in the continuum with no explicit water, each at 1 mol/L but for water, which is pure. Against eight measured equilibria, ωB97M-V's net reactions are 28 kJ/mol (109%) too favourable for the four in which HF replaces a borate's OH, and 6 (47%) off on average for the rest.", "smiles": "O + [F][GeH]([GeH3])[GeH3] >> [GeH4] + [OH][GeH]([F])[GeH3]", "free_energy_at_25_C_kJ_per_mol": {"ωB97M-V": -17.0, "PBE0-D3(BJ)": -5.2, "r²SCAN-D4": -16.4, "LC-ωPBE-D3(BJ)": -13.1, "CCSD(T)": -11.3, "ωB97M-V in C-PCM": -17.5}, "energy_without_thermal_terms_by_ωB97M-V_kJ_per_mol": -0.2}, "other_saddles_or_held_points": {"about": "These are the structures' own B3LYP-D4 energies, with no thermal terms, above the reactants' complex. None is on the paths above.", "list": [{"between": ["the products' complex", "an intermediate with the bond broken and a new group on the centre"], "is_a_saddle": true, "energy_kJ_per_mol": 70.2, "changing_bonds_ang": ["Ge–H 1.83", "O–H 1.27"]}]}, "starts_in_the_search": 8503, "series": ["Ge(GeH₃)–GeH₃, with H or F on the centre, in which what changes is the number of F groups on the centre", "GeH(GeH₃)F–GeH₃ with each etchant"], "structures_ang": {"the separate cluster": ["F 1.054 2.004 -0.626", "Ge 0.324 0.703 0.434", "Ge -2.019 0.605 -0.248", "Ge 1.699 -1.270 0.008", "H 0.530 1.302 1.844", "H -2.104 0.180 -1.725", "H -2.745 -0.435 0.626", "H -2.685 1.982 -0.069", "H 3.180 -0.958 0.292", "H 1.537 -1.699 -1.462", "H 1.228 -2.412 0.928"], "the reactants' complex": ["F -1.860 -2.221 -1.478", "Ge -0.762 -0.810 -0.912", "Ge 1.253 -1.331 -2.176", "Ge -2.125 1.100 -1.555", "O -1.772 1.055 2.635", "O 2.115 -1.628 1.928", "O 0.811 0.587 2.473", "O 0.667 1.124 -0.022", "H -0.747 -1.168 0.583", "H 2.397 -1.757 -1.232", "H 0.979 -2.480 -3.169", "H 1.714 -0.090 -2.965", "H -2.513 1.936 -0.317", "H -1.338 2.002 -2.525", "H -3.420 0.634 -2.255", "H -2.028 1.255 1.723", "H 1.628 -0.769 2.152", "H 2.090 -1.677 0.961", "H -0.774 0.889 2.588", "H 1.343 1.242 2.947", "H 0.773 0.941 0.989", "H 1.568 1.165 -0.374"], "held point 1": ["F -1.051 2.616 2.663", "Ge -0.637 1.404 1.346", "Ge 0.268 2.844 -0.409", "Ge 0.852 -0.136 2.520", "O -0.464 -0.806 -1.309", "O -0.552 -2.310 -3.438", "O -1.640 -2.381 0.400", "O 2.091 -0.350 -1.074", "H -2.034 0.826 1.035", "H 1.789 3.000 -0.230", "H -0.398 4.229 -0.276", "H -0.033 2.269 -1.803", "H 1.009 -1.453 1.740", "H 2.234 0.524 2.685", "H 0.265 -0.436 3.913", "H 1.088 -0.511 -1.145", "H -1.303 -2.907 -3.305", "H -0.541 -1.716 -2.611", "H -1.147 -2.281 1.227", "H -1.190 -1.736 -0.245", "H 2.338 -0.708 -0.210", "H -0.942 0.019 -1.474"], "intermediate 1": ["F -0.047 -1.752 -1.470", "Ge -0.199 -0.730 0.552", "Ge -0.230 -3.023 1.363", "Ge 1.945 0.183 -0.148", "O -0.465 0.273 2.192", "O -1.006 2.621 -1.610", "O -0.516 2.762 1.179", "O -0.804 0.168 -2.990", "H -1.497 -0.181 -0.061", "H 1.044 -3.770 0.913", "H -1.447 -3.796 0.808", "H -0.294 -3.090 2.908", "H 2.951 -0.965 -0.392", "H 2.549 1.107 0.937", "H 1.842 0.996 -1.455", "H -0.506 1.870 1.626", "H 0.275 0.143 2.804", "H -0.901 1.719 -1.988", "H -0.818 2.549 -0.649", "H -1.273 3.228 1.564", "H -0.113 0.289 -3.658", "H -0.490 -0.601 -2.425"], "held point 2": ["F -0.232 0.794 -3.897", "Ge -0.661 0.541 -2.148", "Ge -0.754 2.771 -1.162", "Ge -1.493 0.139 1.741", "O 0.757 -0.446 -1.633", "O 0.434 -2.965 -0.655", "O 2.032 0.387 0.624", "O 1.487 -2.090 1.756", "H -1.864 -0.407 -2.263", "H 0.337 2.888 -0.090", "H -0.498 3.784 -2.294", "H -2.146 2.992 -0.553", "H -2.482 0.661 2.898", "H -0.941 -1.080 2.647", "H -0.301 1.123 2.193", "H 1.247 -0.054 -0.862", "H -0.513 -3.134 -0.537", "H 0.482 -2.069 -1.076", "H 1.359 0.934 1.066", "H 1.939 -0.490 1.072", "H 0.695 -1.792 2.242", "H 1.115 -2.487 0.930"], "intermediate 2": ["F 0.694 2.225 0.152", "Ge 2.045 0.992 0.217", "Ge 1.985 0.096 2.485", "Ge -0.547 -2.296 0.412", "O 1.566 -0.177 -1.061", "O -2.530 0.739 -2.180", "O -1.861 1.154 0.459", "O 0.081 0.825 -3.227", "H 3.223 1.781 -0.368", "H 2.692 1.099 3.412", "H 2.718 -1.253 2.488", "H 0.514 -0.073 2.889", "H -1.636 -1.467 1.257", "H -0.180 -3.260 1.633", "H -1.628 -3.287 -0.228", "H 0.954 -0.881 -0.685", "H -2.873 -0.166 -2.233", "H -2.334 0.877 -1.220", "H -0.971 1.555 0.392", "H -1.696 0.244 0.777", "H -0.841 0.784 -2.890", "H 0.625 0.490 -2.481"], "saddle 1": ["F 0.816 1.309 2.421", "Ge 1.367 0.320 0.990", "Ge 2.102 1.964 -0.653", "Ge -0.666 -3.199 1.983", "O -0.086 -0.554 0.489", "O -1.319 1.663 -2.592", "O -2.133 1.088 -0.040", "O -0.166 -0.944 -2.241", "H 2.387 -0.637 1.644", "H 2.459 1.248 -1.966", "H 3.335 2.716 -0.119", "H 0.955 2.961 -0.896", "H -1.109 -3.098 3.489", "H 0.503 -4.244 2.100", "H -1.809 -4.114 1.410", "H -0.318 -1.659 1.126", "H -0.572 2.278 -2.521", "H -1.638 1.554 -1.661", "H -2.080 1.816 0.596", "H -1.383 0.473 0.208", "H -0.534 -0.076 -2.508", "H -0.107 -0.865 -1.257"], "the products' complex": ["F -1.564 -2.021 0.867", "Ge 0.420 -1.790 0.266", "Ge -0.526 -1.033 -1.849", "Ge 2.138 2.358 -0.157", "O -3.427 -0.233 0.614", "O 0.464 -0.549 1.634", "O -1.369 1.519 1.474", "O 2.286 -1.638 -0.122", "H 0.570 -3.249 0.732", "H -1.304 0.282 -1.649", "H -1.507 -2.087 -2.405", "H 0.569 -0.790 -2.911", "H 3.335 3.061 -0.824", "H 1.049 3.397 0.159", "H 1.576 1.291 -1.109", "H -3.571 -0.115 -0.336", "H 1.360 -0.177 1.673", "H -0.682 0.813 1.534", "H 2.607 1.690 1.148", "H -2.163 1.029 1.169", "H 2.478 -0.811 -0.589", "H -2.736 -0.949 0.679"]}, "run_times": ["search by a learned potential (OrbMol-v2) plus a model of solvation, 3 runs (11 to 22 atoms): 69 to 1,118 s each on 16 vCPUs (AMD EPYC).", "convergence of saddles, with the descents to their ends, by B3LYP-D4 in C-PCM water, in PySCF, 6 runs (22 atoms): 702 to 1,037 s each on 8 vCPUs (AMD EPYC, Intel Xeon).", "relaxation of the lowest candidates by B3LYP-D4 in C-PCM water, in PySCF, 4 runs (22 atoms): 351 to 732 s each on 8 vCPUs (AMD EPYC).", "vibrations by B3LYP-D4 in C-PCM water, in PySCF, 7 runs (22 atoms): 533 to 1,021 s each on 16 vCPUs (AMD EPYC, Intel Xeon).", "def2-TZVPD single points in PySCF, in four functionals in SMD water, and in ωB97M-V also in C-PCM and a vacuum, 14 runs (3 to 22 atoms): 18 to 906 s each on 4 vCPUs (AMD EPYC, Intel Xeon).", "relaxation of the lowest candidates by B3LYP-D4 in C-PCM water, in PySCF, 5 runs (3 to 11 atoms): 17 to 118 s each on 4 vCPUs (AMD EPYC).", "vibrations by B3LYP-D4 in C-PCM water, in PySCF, 5 runs (3 to 11 atoms): 7 to 311 s each on 4 vCPUs (AMD EPYC).", "search by a learned potential (OrbMol-v2) plus a model of solvation, 3 runs (3 to 9 atoms): 10 to 45 s each on 4 vCPUs (AMD EPYC)."]}